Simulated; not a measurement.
{"series": "Wet etching of [Al(OH)₃–OSi(OH)₃]⁻, with 3 further water molecules", "what_changes": "the etchant", "about": "These values are gathered from the members' own records, and the series may have further members that aren't given here. A pair of members is compared in the methods that have both. The methods disagree on it if two put it in opposite orders, each by more than any stated margin, and it's otherwise too close to tell if one is within that margin. Signs are counted likewise. A percentage is null where the mean size is within the margin. Agreement between methods doesn't show that they're right.", "quantities": [{"quantity": "the free-energy barrier at 25 °C, in kJ/mol, as the largest rise from the separate reactants, their complex or an intermediate", "methods_and_checks": ["Each cluster is a free molecule, whose name gives the bond that breaks after a dash, or as atoms 1 and 2 of its SMILES, and one step's rate isn't a film's etch rate. The functionals' values are def2-TZVPD single points by PySCF 2.15.1, in SMD water unless another continuum is named, on B3LYP-D4's structures, which a learned potential proposed, and with B3LYP-D4's vibrations. Any CCSD(T) is Psi4 1.11's DLPNO, with MP2's correction to the basis limit and ωB97M-V's solvation. The separate reactants are the cluster alone, and the etchant with its waters, each at 1 mol/L but for water, which is pure. Every method's barrier is along the path whose top is the lowest found by ωB97M-V, though it may start from a minimum beside that path, and every method's highest free energy is on that same path, which needn't be the lowest by the other methods. These calculations missed their check against measurements. ωB97M-V's barriers are 13 kJ/mol (17%) off on average for molecules in water, and order 49 of 53 clearly different pairs rightly, but its differences are about as far off as the measured ones are large. Against films' etch rates it's 27 kJ/mol (30%) off for Si, Ge and their compounds, and 44 (54%) too low for metals' oxides. It orders only 24 of 35 clear pairs of films rightly, and wrongly makes nitride faster than silica in dilute HF, and Ge slower than Si in H₂O₂.", "A metal starts with at most four neighbours here, fewer than it has in many solids, and so may react far more easily than its film. Its levels include its uptake of water, which is taken to be fast, so they aren't like for like with a nonmetal's. It can take up only the case's own few waters, which it shares with any second metal, so it may still have too few.", {"for": ["OH⁻", "H₃O⁺ (hydrolysis)"], "about": "Water's own path also runs in such a bath, so a barrier above water's doesn't mean that this etchant slows the step."}, {"for": ["HF with H₃O⁺", "HCl"], "about": "The etchant's parts start together, and the cost of bringing them together from a dilute bath is left out."}], "members": [{"member": "water", "note": "Hydrolysis.", "ωB97M-V": 55.2, "PBE0-D3(BJ)": 63.4, "r²SCAN-D4": 56.6, "LC-ωPBE-D3(BJ)": 57.7, "ωB97M-V in C-PCM": 56.7}, {"member": "OH⁻", "note": "Hydrolysis. Its record lists a doubt.", "ωB97M-V": 39.0, "PBE0-D3(BJ)": 45.4, "r²SCAN-D4": 41.9, "LC-ωPBE-D3(BJ)": 43.8, "ωB97M-V in C-PCM": 45.3}, {"member": "H₃O⁺ (hydrolysis)", "note": "Hydrolysis.", "ωB97M-V": 43.1, "PBE0-D3(BJ)": 47.0, "r²SCAN-D4": 43.9, "LC-ωPBE-D3(BJ)": 45.2, "ωB97M-V in C-PCM": 44.0}, {"member": "HF", "note": "Binding first.", "ωB97M-V": 67.6, "PBE0-D3(BJ)": 64.8, "r²SCAN-D4": 54.8, "LC-ωPBE-D3(BJ)": 64.2, "ωB97M-V in C-PCM": 66.4}, {"member": "F⁻", "note": "Binding first. Its record lists a doubt.", "ωB97M-V": 51.1, "PBE0-D3(BJ)": 52.2, "r²SCAN-D4": 41.8, "LC-ωPBE-D3(BJ)": 58.0, "ωB97M-V in C-PCM": 47.6}, {"member": "HF₂⁻", "note": "Binding first. Its record lists a doubt.", "ωB97M-V": 44.3, "PBE0-D3(BJ)": 47.4, "LC-ωPBE-D3(BJ)": 45.4, "ωB97M-V in C-PCM": 43.8}, {"member": "HF with H₃O⁺", "note": "Binding first. Its zero leaves out the coming together of HF and H₃O⁺ from a dilute bath, whose free energy is +21 kJ/mol by ωB97M-V at 1 mol/L, from three waters round each.", "ωB97M-V": 42.0, "PBE0-D3(BJ)": 48.4, "r²SCAN-D4": 41.2, "LC-ωPBE-D3(BJ)": 46.0, "ωB97M-V in C-PCM": 46.2}, {"member": "H₃PO₄", "note": "Binding first.", "ωB97M-V": 44.1, "r²SCAN-D4": 44.0, "LC-ωPBE-D3(BJ)": 44.6, "ωB97M-V in C-PCM": 59.0}, {"member": "HCl", "note": "Binding first. Its zero leaves out the coming together of Cl⁻ and H₃O⁺ from a dilute bath, whose free energy is +22 kJ/mol by ωB97M-V at 1 mol/L, from three waters round each.", "ωB97M-V": 49.6, "PBE0-D3(BJ)": 54.4, "r²SCAN-D4": 53.1, "LC-ωPBE-D3(BJ)": 48.1, "ωB97M-V in C-PCM": 45.7}, {"member": "H₂O₂, keeping its O–O bond", "note": "Binding first.", "ωB97M-V": 72.5, "PBE0-D3(BJ)": 71.7, "r²SCAN-D4": 57.9, "LC-ωPBE-D3(BJ)": 71.2, "ωB97M-V in C-PCM": 73.8}]}, {"quantity": "the path's highest free energy above the separate reactants at 25 °C, in kJ/mol", "methods_and_checks": ["Each cluster is a free molecule, whose name gives the bond that breaks after a dash, or as atoms 1 and 2 of its SMILES, and one step's rate isn't a film's etch rate. The functionals' values are def2-TZVPD single points by PySCF 2.15.1, in SMD water unless another continuum is named, on B3LYP-D4's structures, which a learned potential proposed, and with B3LYP-D4's vibrations. Any CCSD(T) is Psi4 1.11's DLPNO, with MP2's correction to the basis limit and ωB97M-V's solvation. The separate reactants are the cluster alone, and the etchant with its waters, each at 1 mol/L but for water, which is pure. Every method's barrier is along the path whose top is the lowest found by ωB97M-V, though it may start from a minimum beside that path, and every method's highest free energy is on that same path, which needn't be the lowest by the other methods. These calculations missed their check against measurements. ωB97M-V's barriers are 13 kJ/mol (17%) off on average for molecules in water, and order 49 of 53 clearly different pairs rightly, but its differences are about as far off as the measured ones are large. Against films' etch rates it's 27 kJ/mol (30%) off for Si, Ge and their compounds, and 44 (54%) too low for metals' oxides. It orders only 24 of 35 clear pairs of films rightly, and wrongly makes nitride faster than silica in dilute HF, and Ge slower than Si in H₂O₂.", "A metal starts with at most four neighbours here, fewer than it has in many solids, and so may react far more easily than its film. Its levels include its uptake of water, which is taken to be fast, so they aren't like for like with a nonmetal's. It can take up only the case's own few waters, which it shares with any second metal, so it may still have too few.", {"for": ["OH⁻", "H₃O⁺ (hydrolysis)"], "about": "Water's own path also runs in such a bath, so a barrier above water's doesn't mean that this etchant slows the step."}, {"for": ["HF with H₃O⁺", "HCl"], "about": "The etchant's parts start together, and the cost of bringing them together from a dilute bath is left out."}], "members": [{"member": "water", "ωB97M-V": 55.0, "PBE0-D3(BJ)": 56.9, "r²SCAN-D4": 46.5, "LC-ωPBE-D3(BJ)": 57.7, "ωB97M-V in C-PCM": 49.7}, {"member": "OH⁻", "ωB97M-V": 37.3, "PBE0-D3(BJ)": 43.1, "r²SCAN-D4": 33.3, "LC-ωPBE-D3(BJ)": 43.8, "ωB97M-V in C-PCM": 41.4}, {"member": "H₃O⁺ (hydrolysis)", "ωB97M-V": 22.1, "PBE0-D3(BJ)": 18.3, "r²SCAN-D4": 15.1, "LC-ωPBE-D3(BJ)": 26.4, "ωB97M-V in C-PCM": 7.3}, {"member": "HF", "ωB97M-V": 27.6, "PBE0-D3(BJ)": 26.2, "r²SCAN-D4": 17.9, "LC-ωPBE-D3(BJ)": 30.3, "ωB97M-V in C-PCM": 26.1}, {"member": "F⁻", "ωB97M-V": 51.1, "PBE0-D3(BJ)": 52.2, "r²SCAN-D4": 41.8, "LC-ωPBE-D3(BJ)": 58.0, "ωB97M-V in C-PCM": 47.6}, {"member": "HF₂⁻", "ωB97M-V": 37.9, "PBE0-D3(BJ)": 37.3, "r²SCAN-D4": 23.5, "LC-ωPBE-D3(BJ)": 45.2, "ωB97M-V in C-PCM": 31.3}, {"member": "HF with H₃O⁺", "ωB97M-V": -12.7, "PBE0-D3(BJ)": -15.0, "r²SCAN-D4": -17.5, "LC-ωPBE-D3(BJ)": -10.9, "ωB97M-V in C-PCM": -29.3}, {"member": "H₃PO₄", "ωB97M-V": 8.8, "PBE0-D3(BJ)": 4.6, "r²SCAN-D4": -0.7, "LC-ωPBE-D3(BJ)": 9.2}, {"member": "HCl", "ωB97M-V": 14.2, "PBE0-D3(BJ)": 15.7, "r²SCAN-D4": 14.9, "LC-ωPBE-D3(BJ)": 16.1, "ωB97M-V in C-PCM": -2.5}, {"member": "H₂O₂, keeping its O–O bond", "ωB97M-V": 72.2, "PBE0-D3(BJ)": 61.5, "r²SCAN-D4": 43.5, "LC-ωPBE-D3(BJ)": 70.9, "ωB97M-V in C-PCM": 61.9}]}, {"quantity": "the free energy of the whole reaction with the neutral reagent, between separate molecules with no explicit water at 25 °C, in kJ/mol", "methods_and_checks": ["Each cluster is a free molecule, whose name gives the bond that breaks after a dash, or as atoms 1 and 2 of its SMILES, and one step's rate isn't a film's etch rate. The functionals' values are def2-TZVPD single points by PySCF 2.15.1, in SMD water unless another continuum is named, on B3LYP-D4's structures, which a learned potential proposed, and with B3LYP-D4's vibrations. Any CCSD(T) is Psi4 1.11's DLPNO, with MP2's correction to the basis limit and ωB97M-V's solvation. The separate reactants are the cluster alone, and the etchant with its waters, each at 1 mol/L but for water, which is pure.", "Against eight measured equilibria, ωB97M-V's net reactions are 28 kJ/mol (109%) too favourable for the four in which HF replaces a borate's OH, and 6 (47%) off on average for the rest.", {"for": ["HF"], "about": "Against the NBS tables (Wagman et al., J. Phys. Chem. Ref. Data 11, Suppl. 2, 1982), ωB97M-V in SMD hydrates a lone HF 14 kJ/mol (43%) too weakly, and a water 4 kJ/mol (16%) too strongly, which by itself makes the side with HF too high."}], "members": [{"member": "water", "ωB97M-V": 23.9, "PBE0-D3(BJ)": 25.4, "r²SCAN-D4": 25.4, "LC-ωPBE-D3(BJ)": 24.9, "CCSD(T)": 24.9, "ωB97M-V in C-PCM": 31.6}, {"member": "HF", "ωB97M-V": -41.4, "PBE0-D3(BJ)": -39.5, "r²SCAN-D4": -41.3, "LC-ωPBE-D3(BJ)": -41.2, "CCSD(T)": -41.3, "ωB97M-V in C-PCM": -36.6}, {"member": "H₃PO₄", "ωB97M-V": -31.8, "PBE0-D3(BJ)": -35.1, "r²SCAN-D4": -33.6, "LC-ωPBE-D3(BJ)": -35.2, "CCSD(T)": -32.7, "ωB97M-V in C-PCM": -34.6}, {"member": "HCl", "ωB97M-V": -27.8, "PBE0-D3(BJ)": -30.4, "r²SCAN-D4": -25.9, "LC-ωPBE-D3(BJ)": -28.0, "CCSD(T)": -27.1, "ωB97M-V in C-PCM": -24.4}, {"member": "H₂O₂, keeping its O–O bond", "ωB97M-V": 28.8, "PBE0-D3(BJ)": 31.7, "r²SCAN-D4": 28.8, "LC-ωPBE-D3(BJ)": 31.6, "CCSD(T)": 28.8, "ωB97M-V in C-PCM": 34.4}], "agreement": {"margin": 4.0, "all methods": {"on_each_member's_sign": {"agree": 5, "disagree": 0}, "on_each_pair's_order": {"agree": 7, "disagree": 0, "too_close_to_tell": 3}}, "PBE0-D3(BJ) against ωB97M-V": {"on_each_member's_sign": {"agree": 5, "disagree": 0}, "on_each_pair's_order": {"agree": 9, "disagree": 0, "too_close_to_tell": 1}, "mean_difference": 0.08, "mean_absolute_difference_as_percent_of_the_mean_size": 7.9, "mean_absolute_difference_in_changes_between_members_as_percent_of_their_mean_size": 8.6}, "r²SCAN-D4 against ωB97M-V": {"on_each_member's_sign": {"agree": 5, "disagree": 0}, "on_each_pair's_order": {"agree": 8, "disagree": 0, "too_close_to_tell": 2}, "mean_difference": 0.34, "mean_absolute_difference_as_percent_of_the_mean_size": 3.4, "mean_absolute_difference_in_changes_between_members_as_percent_of_their_mean_size": 4.5}, "LC-ωPBE-D3(BJ) against ωB97M-V": {"on_each_member's_sign": {"agree": 5, "disagree": 0}, "on_each_pair's_order": {"agree": 9, "disagree": 0, "too_close_to_tell": 1}, "mean_difference": 0.08, "mean_absolute_difference_as_percent_of_the_mean_size": 4.9, "mean_absolute_difference_in_changes_between_members_as_percent_of_their_mean_size": 6.9}, "CCSD(T) against ωB97M-V": {"on_each_member's_sign": {"agree": 5, "disagree": 0}, "on_each_pair's_order": {"agree": 8, "disagree": 0, "too_close_to_tell": 2}, "mean_difference": 0.18, "mean_absolute_difference_as_percent_of_the_mean_size": 1.8, "mean_absolute_difference_in_changes_between_members_as_percent_of_their_mean_size": 2.3}, "ωB97M-V in C-PCM against ωB97M-V": {"on_each_member's_sign": {"agree": 5, "disagree": 0}, "on_each_pair's_order": {"agree": 7, "disagree": 0, "too_close_to_tell": 3}, "mean_difference": 3.74, "mean_absolute_difference_as_percent_of_the_mean_size": 15.8, "mean_absolute_difference_in_changes_between_members_as_percent_of_their_mean_size": 11.8}}}]}